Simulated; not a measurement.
{"formula": "AlF3", "space_group": "R-3c", "property": "a dopant's or impurity's charge states, levels and formation energy", "of": {"defect": "Be on Al's site"}, "series": ["Guests on Al's site in AlF3 (R-3c)", "Be on Al's site in different crystals"], "results": {"r²SCAN": {"method": {"name": "r²SCAN supercell at one k-point, searched from several starting structures in PBEsol, corrected for its size, and set against HSE06's band edges, with the energies of the states that are stable or nearly so from a larger supercell of 152 atoms", "program": "VASP 6.6.1 for the supercells and the alignment of the band edges, and our DFT code for the host's permittivities, gap in HSE06 and competing phases, with our own scripts for the search, the relaxations and the size correction", "known_error": "As it's run here, 23 levels of single acceptors were 0.20 eV from measured ones on average, or 48% of their mean depth, and mostly too deep. It gave no value for 1 more, which may be the harder ones. The tests of the method as it's run here weren't blind: the calculation, and our rules for which values count, were refined after results on those cases had been seen, though nothing was fitted to them. With earlier builds and no larger supercell, a blind test missed our pass mark on 15 acceptors, whose depths were 0.20 eV from measured ones on average (75% of the mean depth), and mostly too large. Localised holes have come out as much as 0.8 eV too deep, which for Zn in Ga₂O₃ was 108% of the measured depth. Formation energies were checked only for 8 interstitial 3d metals in Si, and were 0.43 eV (16%) from measured ones on average, and mostly too low.", "formation_energies": "They are VASP's, all lowered by 0.05 eV, which is our DFT code's difference from it on single points at a charge of −1, each with its own elements. That is because VASP's PAW files here are lighter."}, "values": {"host_band_gap_in_HSE06_eV": 10.52, "stable_charges": [0, -1], "further_charges_may_be_stable": true, "transition_levels": [{"charges": "0/-1", "rests_on": "the carrier's orbital in the distorted cell without it, which avoids self-interaction", "above_valence_band_eV": 3.72, "below_conduction_band_eV": 6.79, "kind": "hole localised at the defect"}], "formation_energy_with_fermi_level_at_valence_band_top_eV": {"0": 1.57, "-1": 5.29}, "formation_energy_with_fermi_level_in_mid_gap_eV": 0.04, "growth_for_these_energies": {"favours_the_defect": "most", "chemical_potentials_from_elements_at_0_K_eV": {"Be": -8.34, "Al": -12.23}, "in_equilibrium_with": ["F₂ gas at 1000 K and 1 bar", "solid BeF₂ from the Materials Project"]}, "unpaired_electrons": {"0": 1, "-1": 0}, "capture_of_a_carrier": {"charge_before": 0, "captures": "electron", "zero_phonon_line_eV": 6.79, "relaxation_energy_eV": 2.13, "mean_phonon_energy_meV": 64, "huang_rhys_factor": 33.1, "classical_barrier_to_nonradiative_capture_eV": 2.54, "emission_peak_if_radiative_eV": 4.66, "emission_width_at_300_K_eV": 0.95}}, "bader_charges": {"method": "Bader's partition of r²SCAN's density in our DFT code, on VASP's structures and spins, in units of e. They are usually much smaller than formal charges.", "by_the_cell's_charge": {"−1": {"guest": 1.83, "atom_that_it_replaces": 2.66, "nearest_neighbours": [{"element": "F", "count": 6, "mean_charge": -0.89, "in_the_perfect_crystal": -0.89}]}}}, "second_code": {"method": "Our DFT code repeated the stable states in r²SCAN as single points on VASP's structures and spins, with its own PAW files and its own energies of the elements. It then searched each for a lower electronic state, with the spin free and the atoms held. The structures, the band edges, any change in a larger supercell and any hydrogen-like estimate are taken from the first calculation, so those aren't checked. For a localised carrier only the closed shell at its structure was repeated, since its energy is taken from that.", "levels_above_valence_band": {"(0/−1)": {"VASP_eV": 3.72, "dft_eV": 3.71, "difference_as_percent_of_the_gap": -0.2}}, "formation_energy_from_the_elements_in_mid_gap": {"VASP_eV": 3.98, "dft_eV": 3.93, "difference_as_percent": -1.2}, "search_by_charge": {"−1": "It found no state more than 0.05 eV lower."}}}, "HSE06": {"method": {"name": "HSE06 supercell at one k-point, with the atoms relaxed from where r²SCAN left them after a search in PBEsol, and also from where the other hybrid did, and corrected for its size, with r²SCAN's changes of energy in a larger supercell of 152 atoms", "program": "Our DFT code, after the semilocal runs in VASP 6.6.1, with our own scripts for the search, the relaxations and the size correction", "known_error": "As it's run here, 22 levels of single acceptors were 0.12 eV from measured ones on average, or 29% of their mean depth. It gave no value for 2 more, which may be the harder ones. The tests of the method as it's run here weren't blind: the calculation, and our rules for which values count, were refined after results on those cases had been seen, though nothing was fitted to them. It usually binds a localised hole less deeply than the study in r²SCAN does."}, "values": {"host_band_gap_eV": 10.54, "stable_charges": [1, 0, -1], "further_charges_may_be_stable": true, "transition_levels": [{"charges": "+1/0", "above_valence_band_eV": 1.48, "below_conduction_band_eV": 9.06}, {"charges": "0/-1", "above_valence_band_eV": 1.85, "below_conduction_band_eV": 8.7}], "capture_of_a_carrier": {"charge_before": 0, "captures": "electron", "zero_phonon_line_eV": 8.7, "relaxation_energy_eV": 2.85, "mean_phonon_energy_meV": 69, "huang_rhys_factor": 41.3, "classical_barrier_to_nonradiative_capture_eV": 2.99, "emission_peak_if_radiative_eV": 5.84, "emission_width_at_300_K_eV": 1.12}}}, "DD-RSH-CAM": {"method": {"name": "DD-RSH-CAM supercell at one k-point, with the atoms relaxed from where r²SCAN left them after a search in PBEsol, and also from where the other hybrid did, and corrected for its size, with r²SCAN's changes of energy in a larger supercell of 152 atoms", "program": "Our DFT code, after the semilocal runs in VASP 6.6.1, with our own scripts for the search, the relaxations and the size correction", "known_error": "As it's run here, 20 levels of single acceptors were 0.53 eV from measured ones on average, or 122% of their mean depth, and mostly too deep. We count that as a miss. It gave no value for 4 more, which may be the harder ones. The tests of the method as it's run here weren't blind: the calculation, and our rules for which values count, were refined after results on those cases had been seen, though nothing was fitted to them. Localised holes have come out over 1 eV too deep, which for Li in MgO is over 150% of the measured depth."}, "values": {"host_band_gap_eV": 15.53, "stable_charges": [3, 1, 0, -1], "further_charges_may_be_stable": true, "transition_levels": [{"charges": "+3/+1", "above_valence_band_eV": 2.8, "below_conduction_band_eV": 12.73}, {"charges": "+1/0", "above_valence_band_eV": 4.51, "below_conduction_band_eV": 11.02}, {"charges": "0/-1", "above_valence_band_eV": 5.24, "below_conduction_band_eV": 10.28}], "capture_of_a_carrier": {"charge_before": 0, "captures": "electron", "zero_phonon_line_eV": 10.28, "relaxation_energy_eV": 2.51, "mean_phonon_energy_meV": 66, "huang_rhys_factor": 37.9, "classical_barrier_to_nonradiative_capture_eV": 6.03, "emission_peak_if_radiative_eV": 7.78, "emission_width_at_300_K_eV": 1.04}}}}, "agreement": "The functionals r²SCAN, HSE06 and DD-RSH-CAM agree that this defect can turn negative (an acceptor level), but not on whether it can also turn positive (a donor level): in r²SCAN it is stable at a charge of 0 and −1; in HSE06 at +1, 0 and −1; in DD-RSH-CAM at +3, +1, 0 and −1. A level counts here however deep it is, and needn't dope the crystal. In r²SCAN a state at a disputed charge isn't counted, so that difference may not be real. Further charges may be stable in each. Of the levels that can be compared, (0/−1) differs most: r²SCAN, HSE06 and DD-RSH-CAM put it 35%, 18% and 34% of the way up their gaps, and differ by 17% of the gap. These results aren't independent: the hybrids start from r²SCAN's structures and spins, or from each other's, and try no other charge, and r²SCAN takes HSE06's band edges.", "formation_energy_from_the_elements_in_mid_gap": {"about": "The guest comes from its element at 0 K, and any atom that it replaces returns to its own, so no compound limits their chemical potentials. The Fermi level is in the middle of HSE06's gap, and each method has its own lowest charge there. The elements have r²SCAN's structures and magnetic orders in each method, but for weak moments and moves worth under 0.05 eV, and any change that r²SCAN found in a larger supercell is added in each. Unless it's noted otherwise, the r²SCAN and rev-vdW-DF2 values are VASP's, shifted by our DFT code's difference from it on single points in r²SCAN. The HSE06 value comes from the same code and supercells as its levels, with no dispersion forces. The rev-vdW-DF2 value comes from single points in VASP on r²SCAN's structures and spins, at each charge within 0.5 eV of the lowest in r²SCAN. HSE06's and rev-vdW-DF2's formation energies haven't been checked against measurements.", "r²SCAN": {"program": "VASP, shifted towards our DFT code", "charge": -1, "energy_eV": 3.93}, "HSE06": {"program": "our DFT code", "charge": -1, "energy_eV": 3.8, "by_charge_with_fermi_level_at_valence_band_top_eV": {"+1": 5.74, "0": 7.23, "−1": 9.07}}, "rev-vdW-DF2": {"program": "VASP, shifted towards our DFT code", "charge": -1, "energy_eV": 3.6}, "agreement": {"on_the_sign": "they agree", "spread_eV": 0.33, "spread_as_percent_of_the_mean_size": 9}}, "explaining_quantities": {"about": "These are for the first supercell, and the charges that came out stable, except those whose energy is only an estimate. Each functional relaxes from the last one's structure, and stops once it's predicted to gain under 8 meV more (16 in r²SCAN, after its first step), so distances may be a few hundredths of an Å off its own minimum, or still the last one's. One k-point can split bonds that should be equal, by as much as 6% for a soft centre in a narrow gap, and so a splitting of that size doesn't show a real distortion. A guest's move off its site may be false too. Orbitals are Kohn–Sham ones at the supercell's one k-point, which misses the band edges, and count from that functional's own valence-band top with no correction for the cell's charge, so they aren't transition levels. The nearest atoms needn't all be bonded.", "host_band_edges_on_r²SCAN's_structure_with_the_mean_potentials_aligned": {"r²SCAN": {"valence_band_top_eV": 0.0, "conduction_band_bottom_eV": 9.08}, "HSE06": {"valence_band_top_eV": -1.18, "conduction_band_bottom_eV": 9.34}}, "host_static_permittivity_in_r²SCAN_principal_values": [4.7, 4.7, 5.0], "r²SCAN": {"moments_and_shares": "within VASP's atomic spheres", "nearest_atoms_of_the_replaced_atom_Å": {"F": [1.8, 1.8, 1.8, 1.8, 1.8, 1.8]}, "by_charge": {"0": {"nearest_atoms_Å": {"F": [1.55, 1.69, 1.76, 1.76, 1.78, 2.24]}, "guest_off_its_site_Å": 0.34, "largest_move_of_a_host_atom_Å": 0.19, "percent_of_the_trapped_carrier_on_the_guest": 0}, "-1": {"nearest_atoms_Å": {"F": [1.76, 1.76, 1.77, 1.77, 1.77, 1.78]}, "guest_off_its_site_Å": 0.01, "largest_move_of_a_host_atom_Å": 0.07, "the_cell's_moment_μB": 0, "highest_filled_orbital": {"eV": 0.85, "percent_on_the_guest": 0}, "lowest_empty_orbital": {"eV": 9.77, "percent_on_the_guest": 1}}}}, "HSE06": {"moments_and_shares": "Hirshfeld's and Voronoi's, in our DFT code", "nearest_atoms_of_the_replaced_atom_Å": {"F": [1.8, 1.8, 1.8, 1.8, 1.8, 1.8]}, "by_charge": {"+1": {"nearest_atoms_Å": {"F": [1.5, 1.51, 1.51, 1.71, 2.46, 2.49]}, "guest_off_its_site_Å": 0.74, "largest_move_of_a_host_atom_Å": 1.16, "the_cell's_moment_μB": 2, "moment_on_the_guest_μB": 0.0, "highest_filled_orbital": {"eV": 0.04, "percent_on_the_guest": 0}, "lowest_empty_orbital": {"eV": 3.32, "percent_on_the_guest": 0}}, "0": {"nearest_atoms_Å": {"F": [1.54, 1.57, 1.75, 1.77, 1.94, 2.15]}, "guest_off_its_site_Å": 0.4, "largest_move_of_a_host_atom_Å": 0.41, "the_cell's_moment_μB": 1, "moment_on_the_guest_μB": 0.0, "highest_filled_orbital": {"eV": 0.39, "percent_on_the_guest": 0}, "lowest_empty_orbital": {"eV": 2.91, "percent_on_the_guest": 0}}, "-1": {"no_atom_moved_in_this_functional": true, "nearest_atoms_Å": {"F": [1.75, 1.76, 1.76, 1.77, 1.77, 1.77]}, "guest_off_its_site_Å": 0.01, "largest_move_of_a_host_atom_Å": 0.07, "the_cell's_moment_μB": 0, "highest_filled_orbital": {"eV": 0.81, "percent_on_the_guest": 0}, "lowest_empty_orbital": {"eV": 11.22, "percent_on_the_guest": 0}}}}, "DD-RSH-CAM": {"moments_and_shares": "Hirshfeld's and Voronoi's, in our DFT code", "nearest_atoms_of_the_replaced_atom_Å": {"F": [1.77, 1.77, 1.77, 1.77, 1.77, 1.77]}, "by_charge": {"+3": {"nearest_atoms_Å": {"F": [1.41, 1.46, 1.48, 2.65, 2.7], "Al": [2.52]}, "guest_off_its_site_Å": 2.19, "largest_move_of_a_host_atom_Å": 1.03, "the_cell's_moment_μB": 0, "highest_filled_orbital": {"eV": 0.16, "percent_on_the_guest": 0}, "lowest_empty_orbital": {"eV": 12.7, "percent_on_the_guest": 0}}, "+1": {"nearest_atoms_Å": {"F": [1.48, 1.48, 1.59, 1.78, 2.33, 2.37]}, "guest_off_its_site_Å": 0.66, "largest_move_of_a_host_atom_Å": 0.38, "the_cell's_moment_μB": 2, "moment_on_the_guest_μB": 0.0, "highest_filled_orbital": {"eV": 0.03, "percent_on_the_guest": 0}, "lowest_empty_orbital": {"eV": 8.9, "percent_on_the_guest": 0}}, "0": {"nearest_atoms_Å": {"F": [1.5, 1.66, 1.73, 1.75, 1.79, 2.22]}, "guest_off_its_site_Å": 0.37, "largest_move_of_a_host_atom_Å": 0.23, "the_cell's_moment_μB": 1, "moment_on_the_guest_μB": 0.0, "highest_filled_orbital": {"eV": 0.73, "percent_on_the_guest": 0}, "lowest_empty_orbital": {"eV": 8.79, "percent_on_the_guest": 0}}, "-1": {"nearest_atoms_Å": {"F": [1.74, 1.74, 1.75, 1.75, 1.75, 1.76]}, "guest_off_its_site_Å": 0.01, "largest_move_of_a_host_atom_Å": 0.07, "the_cell's_moment_μB": 0, "highest_filled_orbital": {"eV": 0.85, "percent_on_the_guest": 0}, "lowest_empty_orbital": {"eV": 16.25, "percent_on_the_guest": 0}}}}}, "structure": {"host": {"relaxed_in": "r²SCAN", "relaxed_by": "our DFT code", "cell": {"a": 4.884, "c": 12.484}, "sites": [["Al", "6b", 0, 0, 0], ["F", "18e", 0.4135, 0, 0.25]], "starting_structure": "a measured one from the Crystallography Open Database"}, "defect_in_r²SCAN": {"supercell_vectors_Å": [[-4.884, -8.459, 0.0], [-9.768, 0.0, 0.0], [-4.884, -2.82, -8.323]], "the_16_nearest_atoms_from_the_guest_by_charge_Å": {"0": [["F", 0.38, 1.25, 0.84], ["F", 0.9, -1.22, 0.75], ["F", 1.24, 0.12, -1.24], ["F", -1.44, -0.55, 0.85], ["F", -1.1, 0.69, -1.22], ["F", -0.7, -1.69, -1.28], ["Al", -0.1, 2.59, 1.86], ["Al", 2.29, -1.63, 1.81], ["F", -1.53, 2.94, 0.81], ["Al", 2.29, 1.14, -2.26], ["F", -1.12, 1.52, 2.9], ["F", 1.9, -0.23, 2.89], ["Al", -2.5, -1.6, 1.83], ["F", 1.93, 2.61, -1.27], ["F", 3.38, -0.59, 0.84], ["Al", -2.49, 1.13, -2.27]], "-1": [["F", 0.38, 1.38, 1.01], ["F", -1.39, -0.37, 1.01], ["F", -1.01, 1.03, -1.03], ["F", 1.01, -1.03, 1.02], ["F", 1.4, 0.36, -1.03], ["F", -0.38, -1.4, -1.03], ["Al", 0.01, 2.76, 2.03], ["Al", -2.39, -1.38, 2.03], ["Al", -2.38, 1.38, -2.05], ["Al", 2.39, -1.39, 2.03], ["Al", 2.4, 1.37, -2.05], ["Al", -0.01, -2.77, -2.05], ["F", -3.47, 0.33, -1.06], ["F", -1.45, 3.18, 1.06], ["F", 3.48, -0.34, 1.05], ["F", -2.03, -2.86, 1.06]]}}}, "notes": {"on all the methods": ["Charges from +3 to −1 were calculated, in a supercell of 64 atoms whose images lie 9.8 Å apart. There, at one mean-value k-point, away from Γ, VASP relaxed 23 defect structures with PBEsol, and then, with r²SCAN, the best at each charge that the defect held. A relaxation stops, often at its first step in the second functional, once it is predicted to gain under 4 meV more in the first or 8 meV in the second (16 after its first step), and that gain is counted. One that runs out of steps may have up to 50 meV left. The size correction (after Kumagai and Oba) uses a static permittivity of 4.7 to 5.0 by axis. Of the structures in PBEsol, 4 began from random distortions, at a charge of −1. Where PBEsol left other forms near the best there, the lowest few were relaxed in r²SCAN too. That stage found no clearly lower state that is counted.", "Only the nearest neighbours are listed, so longer bonds may be left out.", "Every value leaves out spin–orbit coupling, which in r²SCAN hardly changes the host's gap.", "The host was relaxed with its symmetry kept. On a coarser k-mesh that both codes took, VASP's gap with the supercell's PAW files differs from our DFT code's in HSE06 by −0.041 eV (−0.4%), and in DD-RSH-CAM by −0.172 eV (−1.1%). The conduction-band bottom is set by our DFT code's gap, so depths below it from VASP's cells would change by as much against VASP's own.", "DD-RSH-CAM's share of exact exchange comes from the electronic permittivity in r²SCAN, and wasn't made self-consistent. Fitted to the screening in the random-phase approximation on r²SCAN's bands, its inverse range is 1.55 Å⁻¹.", "The search can still miss a lower structure. In 91 settled defects of a random sample, twelve further random starting structures at each charge that they held lowered the least energy at some Fermi level by over 0.1 eV in 11, in r²SCAN's first supercell. The median of those falls was 0.4 eV (17% of the gap), and the largest 1.9 eV. Counting unstable charges too, 27 of 424 states fell by over 0.1 eV. This record's values include no such further random structures.", "To scale any error here, 0.1 eV is 0.95% of this crystal's gap in HSE06. The tests and other runs of ours that the methods' notes cite mostly used earlier builds of the programs."], "on r²SCAN": ["Aligned by the mean electrostatic potential, HSE06's valence-band top lies 1.18 eV below r²SCAN's, and its conduction-band bottom 0.26 eV above r²SCAN's, whose gap is 9.08 eV with the supercell's settings. Unless it is said below, a deep level stays put while those edges move, so its depth changes by that edge's shift.", "With r²SCAN, VASP also relaxed the states that are stable or nearly so in a larger supercell, of 152 atoms whose images lie 12.5 Å apart, and corrected them likewise. That changed their energies by −0.03 eV at 0 with the hole trapped and +0.03 eV at −1. The results include those changes, while the structures and the relaxation that follows a capture are the first cell's. Any other charge takes the change of the nearest one that was repeated without a trapped carrier. Counting from the valence-band top, the first cell alone gave (0/−1) at 3.66 eV.", "At the level (0/−1) the hole is localised on a single F (one with 1 Al and 1 Be neighbours). Its energy is taken from the orbital that it empties, in the distorted cell with that orbital filled, since r²SCAN would spread it out, and moves with the valence-band top from r²SCAN to HSE06. It isn't known whether the defect can turn positive, since no starting structure put a second hole into the first one's distortion.", "At a charge of −1, it has 6 F at 1.77 Å, where Al had 6 F at 1.80 Å. At a charge of 0 the defect has the localised hole. 91% of its orbital is on one F. The F's bond to Al, of 1.75 Å, lengthens by 0.24 Å, and its bond to Be, of 1.78 Å, lengthens by 0.46 Å. The angle between those two bonds closes from 155° to 143°.", "At a charge of 0 the defect can capture an electron from the conduction-band bottom, which frees 6.79 eV. The atoms then move, by 2.8 amu^½ Å in mass-weighted distance, and give 2.13 eV to phonons, so the emission peaks at 4.66 eV. Of that relaxation, 0.69 eV is the correction for the cell's size, mostly for the ions' polarisation beyond it. The motion and its forces are only those within the cell. By the forces that set off that motion, the phonons' mean energy is 64 meV, and so the Huang–Rhys factor is 33. That makes the band 0.87 eV wide at half its height in the cold, and 0.95 eV at 300 K. The two states' parabolas cross 2.5 eV up, which is the classical barrier to capture without light. Any error in HSE06's gap passes into these energies. Stiff modes rule the phonons' mean energy, so the Huang–Rhys factor is a lower bound. In our tests of an earlier version of this method in GaN, emission peaks were 0.15 to 0.9 eV too low, or 4 to 26% of its gap.", "These further numbers aren't settled. A state at a charge of +1 isn't counted, since this method can't put a further, loosely held hole on the same footing as the trapped first one. If it is counted, then by r²SCAN's own states, at +3, +2, +1, 0 and −1, without the trapped one, (+1/0) lies 0.94 eV above the valence-band top.", "By this method a hole also traps itself in the perfect crystal, by 1.62 eV, so no more than the rest of its depth binds it to the defect.", "F₂ is taken as no richer than at 1000 K and 1 bar, and all else is at 0 K. With the Fermi level less than 5.22 eV below the conduction-band bottom its energy is below zero, so it would form until it had pushed the Fermi level back.", "HSE06 often makes so wide a gap too narrow, by a few tenths of an eV or, in the widest, by over 2 eV, so levels may lie further from one edge or both than is given, and one just inside the true gap may be missed. The edges' error also passes into the formation energies of charged states, and of those with a shallow or localised carrier.", "The chemical potentials rest on energies at 0 K in r²SCAN, by our DFT code, of the elements, the host and any competing phases, each relaxed within its symmetry and searched for lower magnetic states in small cells. Those phases were picked from lists of known and predicted crystals by earlier calculations and learned potentials' estimates, so one may have been missed. Unmeasured cells that seem to be only the host with a little of the guest weren't counted."], "on HSE06": ["Our DFT code then relaxed the perfect cell and ten of the defect's structures in HSE06, on the same lattice. The perfect cell's atoms moved by up to 0.01 Å, which gained 0.02 eV, and the defect's structures were given the same moves beforehand. The valence-band top and the gap of 10.54 eV are HSE06's by our DFT code for the crystal's own cell, whose atoms were relaxed likewise, but on a k-mesh and with its symmetry kept. That widened the gap by 0.03 eV.", "At each structure's end our DFT code searched for a lower electronic state, with the net spin free. The atoms were held in that search, so it can miss a state that is lower only once they have moved. For the states that count it found none more than 0.03 eV lower.", "At a charge of +3 the defect was also relaxed from the structure and spin that it has in DD-RSH-CAM, which gave the state that counts, whose gain on relaxing is from there. At a charge of +2 the defect was also relaxed from the structure and spin that it has in DD-RSH-CAM, which gave the state that counts, whose gain on relaxing is from there. At a charge of +1 the defect was also relaxed from the structure and spin that it has in DD-RSH-CAM, which gave the state that counts, whose gain on relaxing is from there. At a charge of 0 the defect was also relaxed from the structure and spin that it has in DD-RSH-CAM, which gave no clearly lower state that it holds tightly.", "With r²SCAN, VASP also relaxed the states that are stable or nearly so in a larger supercell, of 152 atoms whose images lie 12.5 Å apart, and corrected them likewise. That changed their energies by −0.03 eV at 0 and +0.03 eV at −1. HSE06 wasn't run in that cell, and its energies at those charges are given the same changes. Any other charge takes the change of the nearest one that was repeated without a trapped carrier. Where its own hole is spread and not trapped, that state takes the change of the one without it.", "As the Fermi level rises through the gap, the defect's charge goes from +1 to 0, then −1. (+1/0) lies 1.48 eV above the valence-band top and 9.06 eV below the conduction-band bottom. (0/−1) lies 1.85 eV above the valence-band top and 8.70 eV below the conduction-band bottom.", "Counting from the valence-band top, the study from r²SCAN's energies, in HSE06's gap of 10.52 eV on r²SCAN's structure, has (0/−1) at 3.72 eV. That study's energy at a charge of 0 isn't plain r²SCAN's, whose self-interaction tends to spread a carrier. The trapped hole's energy is taken from its orbital, as calculated in the same structure without that carrier.", "At a charge of −1, it has 6 F at 1.76 Å, where Al had 6 F at 1.80 Å. At a charge of 0, with one unpaired electron and 94% of the atoms' spin on two F, it has 5 F at 1.54 to 1.94 Å, where Al had 6 F at 1.80 Å (of which 1 F is now 2.15 Å away), and lies 0.4 Å off the site. At a charge of +1, with two unpaired electrons and 94% of the atoms' spin on three F, it has 4 F at 1.50 to 1.71 Å, where Al had 6 F at 1.80 Å (of which 2 F are now 2.47 Å away), and lies 0.7 Å off the site, and one F atom has moved 1.2 Å towards the defect's site.", "At a charge of +3 it can rearrange, but the best such structure that was found misses being stable by 0.40 eV where it comes nearest: it has 3 F at 1.43 to 1.51 Å, where Al had 6 F at 1.80 Å (of which 4 F are now 2.59 to 3.28 Å away), and lies 2.1 Å off the site, and 2 F atoms have moved 0.9 to 1.0 Å off their sites, and two F have formed a bond of 1.37 Å.", "The defect's own relaxation in HSE06 gained 0.79 eV at +3, 1.16 eV at +2, 0.82 eV at +1, 0.20 eV at 0 and 0.00 eV at −1. With self-interaction taken out, the study in r²SCAN traps a hole 3.72 eV from the valence-band top, at a charge of 0. Methods can differ by half an eV or more on such a carrier, even on one structure.", "At a charge of 0 the defect can capture an electron from the conduction-band bottom, which frees 8.70 eV. The atoms then move, by 3.2 amu^½ Å in mass-weighted distance, and give 2.85 eV to phonons, so the emission peaks at 5.84 eV. Of that relaxation, 0.71 eV is the correction for the cell's size, mostly for the ions' polarisation beyond it. The motion and its forces are only those within the cell. By the forces that set off that motion, the phonons' mean energy is 69 meV, and so the Huang–Rhys factor is 41. That makes the band 1.05 eV wide at half its height in the cold, and 1.12 eV at 300 K. The two states' parabolas cross 3.0 eV up, which is the classical barrier to capture without light. Any error in HSE06's gap passes into these energies. Stiff modes rule the phonons' mean energy, so the Huang–Rhys factor is a lower bound. This hybrid's light, as it's calculated here, wasn't checked against measurement.", "No starting structure put a second hole into the first one's distortion, so a state with two may lie lower than any here, which would deepen its level or add one.", "HSE06 often makes so wide a gap too narrow, by a few tenths of an eV or, in the widest, by over 2 eV, so levels may lie further from one edge or both than is given, and one just inside the true gap may be missed.", "The search can miss holes that are trapped on separate anions, and the hybrid was given a further start for them only where its notes say so, on one choice of atoms. So a state with several holes may lie lower than any here, by some tenths of an eV or more, which would move or add levels on the valence band's side."], "on DD-RSH-CAM": ["Our DFT code then relaxed the perfect cell and eight of the defect's structures in DD-RSH-CAM, on the same lattice. The perfect cell's atoms moved by up to 0.14 Å, which gained 0.98 eV, and the defect's structures were given the same moves beforehand. The valence-band top and the gap of 15.53 eV are DD-RSH-CAM's by our DFT code for the crystal's own cell, whose atoms were relaxed likewise, but on a k-mesh and with its symmetry kept. That widened the gap by 0.12 eV. DD-RSH-CAM's share of exact exchange falls from 100% at short range to 51% at long range, which is the inverse of the crystal's electronic permittivity, and is half way between at 0.3 Å.", "At each structure's end our DFT code searched for a lower electronic state, with the net spin free. The atoms were held in that search, so it can miss a state that is lower only once they have moved. For the states that count it found none more than 0.03 eV lower.", "At a charge of +1 the defect was also relaxed from the structure and spin that it has in HSE06, which gave no clearly lower state that it holds tightly. At a charge of 0 the defect was also relaxed from the structure and spin that it has in HSE06, which gave no clearly lower state that it holds tightly.", "With r²SCAN, VASP also relaxed the states that are stable or nearly so in a larger supercell, of 152 atoms whose images lie 12.5 Å apart, and corrected them likewise. That changed their energies by −0.03 eV at 0 and +0.03 eV at −1. DD-RSH-CAM wasn't run in that cell, and its energies at those charges are given the same changes. Any other charge takes the change of the nearest one that was repeated without a trapped carrier. Where its own hole is spread and not trapped, that state takes the change of the one without it.", "As the Fermi level rises through the gap, the defect's charge goes from +3 to +1, then 0, then −1. (+3/+1) lies 2.80 eV above the valence-band top and 12.73 eV below the conduction-band bottom. It takes more than one electron at once (negative U), and there the charge +2 lies 0.47 eV higher. (+1/0) lies 4.51 eV above the valence-band top and 11.02 eV below the conduction-band bottom. (0/−1) lies 5.24 eV above the valence-band top and 10.28 eV below the conduction-band bottom.", "Counting from the valence-band top, the study from r²SCAN's energies, in HSE06's gap of 10.5 eV, has (0/−1) at 3.72 eV. That puts (0/−1) 6.79 eV below HSE06's conduction-band bottom. That study's energy at a charge of 0 isn't plain r²SCAN's, whose self-interaction tends to spread a carrier. The trapped hole's energy is taken from its orbital, as calculated in the same structure without that carrier.", "At a charge of −1, it has 6 F at 1.75 Å, where Al had 6 F at 1.77 Å. At a charge of 0, with one unpaired electron and 95% of the atoms' spin on one F, it has 5 F at 1.50 to 1.79 Å, where Al had 6 F at 1.77 Å (of which 1 F is now 2.22 Å away), and lies 0.4 Å off the site. At a charge of +1, with two unpaired electrons and 94% of the atoms' spin on two F, it has 4 F at 1.48 to 1.78 Å, where Al had 6 F at 1.77 Å (of which 2 F are now 2.33 to 2.37 Å away), and lies 0.7 Å off the site. At a charge of +3, it has 3 F at 1.41 to 1.48 Å, where Al had 6 F at 1.77 Å (of which 4 F are now 2.70 to 3.34 Å away), and lies 2.2 Å off the site, and 3 F atoms have moved 0.8 to 1.0 Å off their sites, and two F have formed a bond of 1.33 Å.", "The defect's own relaxation in DD-RSH-CAM gained 13.01 eV at +3, 4.49 eV at +2, 3.80 eV at +1, 0.05 eV at 0 and 0.01 eV at −1. With self-interaction taken out, the study in r²SCAN traps a hole 3.72 eV from the valence-band top, at a charge of 0. Methods can differ by half an eV or more on such a carrier, even on one structure.", "At a charge of 0 the defect can capture an electron from the conduction-band bottom, which frees 10.28 eV. The atoms then move, by 3.2 amu^½ Å in mass-weighted distance, and give 2.51 eV to phonons, so the emission peaks at 7.78 eV. Of that relaxation, 0.70 eV is the correction for the cell's size, mostly for the ions' polarisation beyond it. The motion and its forces are only those within the cell. By the forces that set off that motion, the phonons' mean energy is 66 meV, and so the Huang–Rhys factor is 38. That makes the band 0.96 eV wide at half its height in the cold, and 1.04 eV at 300 K. The two states' parabolas cross 6.0 eV up, which is the classical barrier to capture without light. Any error in DD-RSH-CAM's gap passes into these energies. Stiff modes rule the phonons' mean energy, so the Huang–Rhys factor is a lower bound. This hybrid's light, as it's calculated here, wasn't checked against measurement.", "No starting structure put a second hole into the first one's distortion, so a state with two may lie lower than any here, which would deepen its level or add one.", "In our tests on seven alkali halides, DD-RSH-CAM's gap was within 0.45 eV of the measured one in five, and 0.8 and 1.3 eV too wide in the two fluorides. So this gap may be too wide, and levels may lie nearer one edge or both than is given.", "The search can miss holes that are trapped on separate anions, and the hybrid was given a further start for them only where its notes say so, on one choice of atoms. So a state with several holes may lie lower than any here, by some tenths of an eV or more, which would move or add levels on the valence band's side.", "At a charge of +3 it has moved so far that it is really an interstitial beside a vacancy.", "This Be has no valence electron left to give once the defect's charge is −1, so at +3 the further holes are on the host's atoms."]}, "run_times": ["HSE06 single point, with a search for lower states, in our DFT code, 2 runs (64 atoms): 76 to 109 s each on 8 vCPUs (AMD EPYC).", "HSE06 relaxation, with a search for lower states, in our DFT code, 13 runs (64 atoms): 71 to 4,319 s each on 8 vCPUs (AMD EPYC, Intel Xeon).", "HSE06 band edges of the host in our DFT code (8 atoms): 6 s on 16 vCPUs (AMD EPYC).", "HSE06 relaxation of the host's own cell in our DFT code (8 atoms): 19 s on 8 vCPUs (AMD EPYC).", "HSE06 band edges of the host in our DFT code (8 atoms): 10 s on 8 vCPUs (AMD EPYC).", "DD-RSH-CAM single point, with a search for lower states, in our DFT code, 2 runs (64 atoms): 83 to 190 s each on 8 vCPUs (AMD EPYC).", "DD-RSH-CAM relaxation, with a search for lower states, in our DFT code, 10 runs (64 atoms): 182 to 4,650 s each on 8 vCPUs (AMD EPYC, Intel Xeon).", "DD-RSH-CAM band edges of the host in our DFT code (8 atoms): 11 s on 16 vCPUs (AMD EPYC).", "DD-RSH-CAM relaxation of the host's own cell in our DFT code (8 atoms): 32 s on 8 vCPUs (AMD EPYC).", "DD-RSH-CAM band edges of the host in our DFT code (8 atoms): 18 s on 8 vCPUs (AMD EPYC).", "HSE06 single point of a reference in our DFT code, 2 runs (1 to 2 atoms): 10 to 11 s each on 8 vCPUs (AMD EPYC).", "r²SCAN single point, with a search for lower states, in our DFT code, 3 runs (64 atoms): 21 to 94 s each on 8 vCPUs (AMD EPYC, Intel Xeon).", "r²SCAN single point of a reference in our DFT code, 2 runs (1 to 2 atoms): 3 to 11 s each on 8 vCPUs (AMD EPYC, Intel Xeon)."]}